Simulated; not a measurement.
{"formula": "K3AlAs2", "space_group": "P-1", "property": "point defect", "of": {"defect": "Se on As's site", "site": ["As", "2i", 0.1337, 0.9061, 0.54]}, "method": {"name": "HSE06 supercell at one k-point, with the atoms held where r²SCAN+rVV10 left them after a search in PBEsol, and corrected for its size", "program": "VASP 6.6.1, with our DFT code for the band gap and the permittivities, and pydefect 0.10.1 for the correction"}, "notes": ["Only the nearest neighbours are listed, so longer bonds may be left out.", "A shallow level's depth isn't the hybrid's own, since the model takes its mass and permittivity from the study in r²SCAN."], "caution": "Some of these results are doubtful; see the notes after them.", "structure": {"cell": {"a": 8.983, "b": 12.05, "c": 15.443, "alpha": 96.96, "beta": 106.77, "gamma": 108}, "sites": [["K", "2i", 0.0122, 0.2611, 0.317], ["K", "2i", 0.0182, 0.101, 0.6941], ["K", "2i", 0.0698, 0.3923, 0.5897], ["K", "2i", 0.1531, 0.5812, 0.9757], ["K", "2i", 0.1701, 0.0747, 0.1562], ["K", "2i", 0.2157, 0.5809, 0.257], ["K", "2i", 0.3061, 0.8743, 0.9796], ["K", "2i", 0.3323, 0.7443, 0.6179], ["K", "2i", 0.3847, 0.3994, 0.8519], ["K", "2i", 0.3994, 0.8793, 0.4155], ["K", "2i", 0.4198, 0.0698, 0.7543], ["K", "2i", 0.4643, 0.4178, 0.3086], ["Al", "2i", 0.0867, 0.2318, 0.9468], ["Al", "2i", 0.1683, 0.1109, 0.5098], ["Al", "2i", 0.4173, 0.3559, 0.5088], ["Al", "2i", 0.4287, 0.2815, 0.0771], ["As", "2i", 0.1337, 0.9061, 0.54], ["As", "2i", 0.172, 0.7942, 0.1586], ["As", "2i", 0.2269, 0.373, 0.0948], ["As", "2i", 0.2775, 0.1284, 0.9315], ["As", "2i", 0.2852, 0.5112, 0.4614], ["As", "2i", 0.3023, 0.6635, 0.8147], ["As", "2i", 0.3071, 0.1582, 0.3916], ["As", "2i", 0.3661, 0.2797, 0.646]], "relaxed_in": "r²SCAN+rVV10", "starting_structure": "a measured one from the Crystallography Open Database"}, "values": {"host_band_gap_eV": 1.16, "stable_charges": [1, 0], "transition_levels": [{"charges": "+1/0", "above_valence_band_eV": 1.12, "below_conduction_band_eV": 0.03, "kind": "shallow donor"}]}, "ground_state": {"method": "r²SCAN+rVV10", "program": "our DFT code", "energy_above_hull_meV_per_atom": 0, "magnetic_order": "none"}, "notes_on_the_results": {"notes": ["Charges from +1 to −1 were calculated, in a supercell of 96 atoms whose images lie 12.6 Å apart. There, at one mean-value k-point, away from Γ, VASP relaxed 13 defect structures with PBEsol, and then, with r²SCAN+rVV10, the best at each charge that the defect held. A relaxation stops, often at its first step in the second functional, once it is predicted to gain under 4 meV more in the first or 8 meV in the second, and that gain is counted. One that runs out of steps may have up to 50 meV left. The size correction (after Kumagai and Oba) uses a static permittivity of 9.0 to 13.5 by axis. Of three sites it is on the one that is lowest at a charge of +1, by 0.00 and 0.40 eV in PBEsol. Its other charges were started only there, and on another site its levels may differ. Of the eight sites that As has, only three were calculated.", "VASP then ran HSE06 on three of the defect's structures and on the perfect cell, with the atoms held. Those are the states that were stable in r²SCAN or might become so, and the hybrid hasn't tested any other charge. The valence-band top is the perfect cell's highest level, moved by r²SCAN's step from its k-point to the true top, and the gap of 1.2 eV is HSE06's by our DFT code.", "As the Fermi level rises through the gap, the defect's charge goes from +1 to 0. (+1/0) is shallow: no deeper state of its electron was found, and a hydrogen-like model with a calculated band mass of 0.26 free-electron masses binds it by roughly 0.031 eV. No negative state was found to be stable in the gap (though the crossing (+1/−1) lies only 0.09 eV inside the conduction band).", "Counting from the valence-band top, the study from r²SCAN+rVV10's energies, in the same gap, has (+1/0) shallow, about 0.031 eV from the conduction-band bottom by a hydrogen-like model.", "At a charge of +1, it has 2 Al at 2.59 Å and 6 K at 3.18 to 3.66 Å, where As had 2 Al at 2.52 Å and 6 K at 3.15 to 3.53 Å.", "In HSE06 some of the charge is in a band at a charge of 0, so that state is left out.", "At a charge of −1 the extra electrons spread widely from each of the search's usual starting structures that settled in PBEsol, whose conduction band lies too low. So four distorted starting structures were relaxed again at a k-point where that band lies 0.38 eV higher. None gave a settled structure with those electrons localised in the gap. A DX centre isn't ruled out.", "These further numbers aren't settled. A state at a charge of 0 isn't counted, since some of the charge is in a band. If it is counted, then by HSE06's own states, at +1, 0 and −1, (+1/0) lies 0.13 eV inside the conduction band. The energy of so spread an electron depends on the cell. At its one k-point, the perfect crystal's lowest empty level lies 0.36 eV above the conduction-band bottom, and the electron gains up to 0.04 eV by exchange with itself.", "Another form of this crystal is 3 meV per atom lower, so this one may be unstable to a distortion that this supercell can't hold.", "The remaining notes are on the crystal's structure and ground state.", "At its size, the gap in r²SCAN+rVV10 is typically 20 to 40% too narrow, by our tests, and can be under half the real one."], "on_the_method": {"known_error": "Twenty donors' levels were 0.13 eV from measured ones on average, but the eight deeper than 0.1 eV were 0.3 off and the worst 1.2."}}, "run_times": {"this_property": ["Our DFT code, r²SCAN single point, 2 runs (48 atoms): 19 s (8 k-points) and 29 s (30 k-points) on 16 vCPUs.", "Our DFT code, r²SCAN single point with band energies, 3 runs (48 atoms, 18 k-points): from 20 s (bands at 7 k-points) to 2.4 min (bands at 94 k-points) on 16 vCPUs, summing to 3.6 min.", "Our DFT code, HSE06 single point (48 atoms, 4 k-points): 14 min on 32 vCPUs (Intel Xeon).", "Our DFT code, r²SCAN DFPT Γ-point phonons, permittivity and Born charges with their ground state (48 atoms, 18 k-points, further k-points of its own for the field's response): 93 min on 16 vCPUs (Intel Xeon).", "pydefect, finite-size charge corrections, 14 runs: 2 to 4 s each on 4 vCPUs (AMD EPYC), summing to 35 s.", "Its runs, timed or not, include those on the perfect crystal, and the semilocal search for the defect's structures."]}}